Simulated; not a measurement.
{"formula": "Nd3Te4", "space_group": "I-43d", "property": "relaxed structure and ground state", "method": {"name": "r²SCAN+D3", "program": "our DFT code", "in_general": "The crystal is relaxed with density functional theory in our DFT code, a plane-wave PAW code, using r²SCAN+D3, with spin. That is r²SCAN, a meta-GGA functional, with the D3(BJ) correction for dispersion forces. DFT starts from a learned potential's guess (PET-MAD or PET-OMat) where that lies near the starting structure, and from the starting structure too where the guess goes far. A few collinear magnetic orders are tried wherever a moment survives, and the relaxation keeps the starting symmetry unless such an order lowers it. All this is at 0 K, for perfectly ordered crystals, without zero-point energy, spin–orbit coupling or a Hubbard U. D3 adds an attraction between pairs of atoms, whose strength goes by their elements and their numbers of neighbours. It is used with Becke–Johnson damping and without its three-body term. D4 has one, but its pair terms differ too, since they depend on charges and have other fitted numbers. In the binding between layers, chains or molecules, that difference outweighed the triples in about half of 38 crystals that we compared. For some elements the pairs' strength can change abruptly with the number of neighbours, which put steps of up to 75 meV per atom in the energies of their measured crystals as we scaled the cells. Such steps turned up with Cr, Mn, Fe, Co, Ni, Ge, Mo, Tc, Ru, Pd, In, Sn, W, Re, Tl and Pb, though seldom with some of them.", "caveats": ["Holding 4f in the core leaves false steps in formation energy. Beyond La's own error against measurement, our sesquioxides in plain r²SCAN are bound too weakly by 0.4 eV for each Pr, 0.25 for Nd and 0.1 for Sm, and too strongly by up to 0.1 for Tb to Er and 0.2 for Tm.", "The steps are smaller in alloys. The energy above competing phases mostly cancels these steps. A frozen 4f shell overstates the lanthanides' contraction. In our r²SCAN tests against measured cells, insulators' volumes were typically 2% too large with Pr or Nd and 1 to 2% too small with Dy to Tm, against 0.5% too large with Y, La or Lu.", "Our PAW files hold the 4f electrons of Nd in the core, as those of a trivalent ion, so its 4f moments and levels are left out unless a method treats that shell by name."]}, "notes": ["Nd is calculated as trivalent, with its 4f electrons held in the core, so their moment and levels are left out. Its PAW file is pslibrary's, regenerated by Quantum ESPRESSO 7.5's atomic code with an added f projector that was set by agreement with VASP.", "Holding 4f in the core leaves false steps in formation energy. Beyond La's own error against measurement, our sesquioxides in plain r²SCAN are bound too weakly by 0.4 eV for each Pr, 0.25 for Nd and 0.1 for Sm, and too strongly by up to 0.1 for Tb to Er and 0.2 for Tm. Gd's and Lu's, with 4f in the valence, are 0.15 and 0.2 too weak on that scale. The steps are smaller in alloys. The energy above competing phases mostly cancels these steps. A frozen 4f shell overstates the lanthanides' contraction. In our r²SCAN tests against measured cells, insulators' volumes were typically 2% too large with Pr or Nd and 1 to 2% too small with Dy to Tm, against 0.5% too large with Y, La or Lu."], "structure": {"cell": {"a": 9.493}, "sites": [["Nd", "12a", 0.375, 0, 0.25], ["Te", "16c", 0.0743, 0.0743, 0.0743]], "relaxed_in": "r²SCAN+D3", "starting_structure": "a measured one from the Crystallography Open Database", "before_relaxation": {"space_group": "I-43d", "cell": {"a": 9.43}, "sites": [["Nd", "12a", 0.375, 0, 0.25], ["Te", "16c", 0.083, 0.083, 0.083]]}}, "values": {"volume_Å3_per_atom": 30.55, "density_g_per_cm3": 7.32, "formation_energy_eV_per_atom": -1.705, "band_gap_eV": 0.0, "magnetic_order_without_4f_moments": "none"}, "measured": ["Measured at an unlisted temperature: a = 9.430 Å (Inorganic Materials (USSR) 2, 1506, 1966; COD 1539507). The relaxed volume is 2.0% larger. In the measured cell, the relaxed fractional coordinates put every atom within 0.15 Å of its measured place."], "notes_on_the_results": {"notes": ["Relaxed Nd₃Te₄: space group I-43d, 14 atoms in the primitive cell, 30.55 Å³ per atom, 7.32 g/cm³", "Neighbours: Nd has 8 Te (4 at 3.19 and 4 at 3.38 Å). Te has 6 Nd (3 at 3.19 and 3 at 3.38 Å).", "Formation energy: −1.705 eV per atom, from double hcp Nd (space group P6_3/mmc) and trigonal Te (space group P3_121).", "Magnetism: no moments. No lower state came from starting with parallel or opposed spins. Nd's 4f moment is left out, since its 4f electrons are held in the core.", "Band gap (r²SCAN+D3): none, so it is a metal. The density of states at the Fermi level, averaged over about 0.1 eV, is 0.67 per eV per atom."]}, "run_times": {"this_calculation": ["Our DFT code, r²SCAN+D3 single point, 8 runs (14 atoms): from 10 s (5×5×5 k-mesh, light settings) to 34 s (5×5×5 k-mesh, spin-polarised, light settings) on 4 vCPUs, summing to 3.0 min.", "Our DFT code, r²SCAN+D3 single point, 4 runs (spin-polarised, light settings): from 15 s (14 atoms, 5×5×5 k-mesh) to 47 s (28 atoms, 64 k-points) on 16 vCPUs, summing to 1.8 min.", "Our DFT code, r²SCAN+D3 relaxation (14 atoms, 5×5×5 k-mesh, 5 steps): 13 s on 16 vCPUs (AMD EPYC).", "Our DFT code, r²SCAN+D3 single point with band energies (14 atoms, 5×5×5 k-mesh, bands at 29 k-points): 13 s on 16 vCPUs (AMD EPYC).", "s-dftd3, D3 dispersion energies at several volumes (14 atoms): 1 s on 4 vCPUs (Intel Xeon).", "Together these used 48 vCPU-minutes."]}}